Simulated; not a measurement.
{"formula": "Y6Rh2Au", "space_group": "Immm", "property": "magnetic ground state among collinear orders", "method": {"name": "r²SCAN", "program": "dft", "known_error": "On metals with no moment on V to Ni or in an f shell in our tests, it told rightly whether a magnet has a net moment or is an antiferromagnet in 4 of 7, gave moments to 7 of 18 that have no magnetic order, and made weak magnets' moments several times too large. Its competing phases and elements may have used any of our builds. Put on one zero, their energies agreed within 0.13 meV per atom in nine of ten, but about one magnetic run in fifty ended in another state."}, "notes": ["The values with spin–orbit coupling rest on a further run, with no atom moved and the spins started along c. All the others leave it out.", "This is the lowest state found from 11 collinear starts."], "caution": "Some of these results are doubtful; see the notes after them.", "values": {"magnetic_order": "ferromagnetic", "kind_of_order_is_decided_in_this_method": false, "net_moment_μB_per_formula_unit": 0.39, "magnetisation_T": 0.02, "spin_polarisation_at_fermi_level_percent": -6, "with_spin_orbit": {"net_spin_moment_μB_per_formula_unit": 0.48}, "without_it_on_the_same_k_points": {"net_spin_moment_μB_per_formula_unit": 0.51}}, "structure": {"cell": {"a": 9.333, "b": 9.607, "c": 10.144}, "sites": [["Y", "8l", 0, 0.3091, 0.2414], ["Y", "8m", 0.1914, 0, 0.1691], ["Y", "8n", 0.28, 0.3223, 0], ["Rh", "4g", 0, 0.1651, 0], ["Rh", "4i", 0, 0, 0.3709], ["Au", "2b", 0, 0.5, 0.5], ["Au", "2d", 0.5, 0, 0.5]], "relaxed_in": "r²SCAN", "starting_structure": "a calculated one from the Alexandria database"}, "ground_state": {"method": "r²SCAN", "program": "dft", "energy_above_hull_meV_per_atom": 48}, "notes_on_the_results": {"notes": ["Its moments are too faint for the states to be ranked, so the kind of order isn't decided.", "The polarisation is averaged over about 0.1 eV, and is negative since it favours the minority spin.", "The moment lies between the atoms. DFT often gives a metal weak moments that the real one lacks, so this one's may not be real."]}}